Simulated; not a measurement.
{"formula": "SrRhH5", "space_group": "Pbcm", "property": "spin–orbit splittings at the band edges", "method": {"name": "r²SCAN with spin–orbit coupling", "program": "dft", "known_error": "In our tests on 11 semiconductors with no atom heavier than tellurium, r²SCAN's split-off energies were typically 5% under the measured ones (in Carrier and Wei, arXiv:cond-mat/0403409), while its gaps are usually too narrow, and its spin splittings have had only one test against measurement (Sakano et al., arXiv:1205.3005)."}, "notes": ["The bands, and so the gap, were made self-consistent with spin–orbit coupling, with no atom moved.", "The crystal has an inversion, which with time reversal keeps every level twofold, so no band's spins are split.", "Coordinates of k are in the reciprocal axes of the conventional cell.", "The remaining notes are on the crystal's structure and ground state.", "The gap in r²SCAN is typically 20 to 30% too narrow, by our tests."], "structure": {"cell": {"a": 4.969, "b": 12.065, "c": 4.709}, "sites": [["Sr", "4d", 0.2351, 0.1164, 0.25], ["Rh", "4d", 0.2504, 0.8406, 0.25], ["H", "4c", 0.8901, 0.25, 0], ["H", "4d", 0.0471, 0.3996, 0.25], ["H", "4d", 0.4313, 0.3036, 0.25], ["H", "8e", 0.3219, 0.5716, 0.5085]], "relaxed_in": "r²SCAN", "starting_structure": "a guess, made by putting other elements into another crystal's structure, and relaxing or resizing it with learned potentials"}, "values": {"r²SCAN_gap_without_the_coupling_eV": 1.9, "r²SCAN_gap_with_the_coupling_eV": 1.89, "valence_top_at": "Γ", "conduction_bottom_at": "near k = (0.17, 0, 0.42)", "valence_spin_splitting_meV": 0, "valence_spin_splitting_coefficient_α_eV_Å": 0, "conduction_spin_splitting_meV": 0, "conduction_spin_splitting_coefficient_α_eV_Å": 0}, "ground_state": {"method": "r²SCAN", "program": "dft", "energy_above_hull_meV_per_atom": 0, "magnetic_order": "none"}, "notes_on_the_results": {"notes": ["Without the coupling, neither edge is a threefold level that lies clear of the other bands, so no split-off energy is given."]}, "run_times": {"this_property": ["r²SCAN+SOC single point with band energies (28 atoms, 32 k-points, with a search for the band edges over many further k-points): 10 s on 16 vCPUs (AMD EPYC)."]}}